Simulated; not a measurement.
{"series": "Ions by the loss of NH2 from Sn(NH2)3X, in the gas", "what_changes": "the ligand X", "about": "These values are gathered from the members' own records, and the series may have further members that aren't given here. A pair of members is compared in the methods that have both. The methods disagree on it if two put it in opposite orders, each by more than any stated margin, and it's otherwise too close to tell if one is within that margin. Signs are counted likewise. A percentage is null where the mean size is within the margin. Agreement between methods doesn't show that they're right.", "quantities": [{"quantity": "the threshold at 0 K of dissociative attachment, with the electron on what is lost, in eV", "methods_and_checks": ["A threshold is the least energy that an electron has to bring for the parts at rest, with no barrier or resonance calculated, and a negative one means that the step gives out energy. Single points in PySCF, in a triple-zeta basis with diffuse functions (quadruple zeta for CCSD(T)), on ωB97X-D3(BJ) structures, with a shared spin–orbit shift and, unless the value is vertical, zero-point energy. A member may never have been made. Each ion has the lowest form that any start reached. Other isomers weren't searched for, and may lie lower. Thresholds of attachment aren't checked against measurements."], "members": [{"member": "e⁻ + SnH(NH2)3 → SnH(NH2)2 + NH2⁻ (X = H)", "ωB97M-V": 2.49, "PBE0-D3(BJ)": 2.46, "r²SCAN-D4": 2.31, "B2GP-PLYP-D3(BJ)": 2.47, "CCSD(T)": 2.5}, {"member": "e⁻ + SnMe(NH2)3 → SnMe(NH2)2 + NH2⁻ (X = Me)", "ωB97M-V": 2.51, "PBE0-D3(BJ)": 2.48, "r²SCAN-D4": 2.33, "B2GP-PLYP-D3(BJ)": 2.48, "CCSD(T)": 2.52}, {"member": "e⁻ + SnF(NH2)3 → SnF(NH2)2 + NH2⁻ (X = F)", "ωB97M-V": 2.45, "PBE0-D3(BJ)": 2.41, "r²SCAN-D4": 2.24, "B2GP-PLYP-D3(BJ)": 2.42, "CCSD(T)": 2.47}, {"member": "e⁻ + SnCl(NH2)3 → SnCl(NH2)2 + NH2⁻ (X = Cl)", "ωB97M-V": 2.43, "PBE0-D3(BJ)": 2.4, "r²SCAN-D4": 2.24, "B2GP-PLYP-D3(BJ)": 2.4, "CCSD(T)": 2.44}, {"member": "e⁻ + Sn(NH2)4 → Sn(NH2)3 + NH2⁻ (X = NH2, amido)", "ωB97M-V": 2.47, "PBE0-D3(BJ)": 2.42, "r²SCAN-D4": 2.25, "B2GP-PLYP-D3(BJ)": 2.44, "CCSD(T)": 2.49}], "agreement": {"margin": 0.05, "all methods": {"on_each_member's_sign": {"agree": 5, "disagree": 0}, "on_each_pair's_order": {"agree": 2, "disagree": 0, "too_close_to_tell": 8}}, "PBE0-D3(BJ) against ωB97M-V": {"on_each_member's_sign": {"agree": 5, "disagree": 0}, "on_each_pair's_order": {"agree": 3, "disagree": 0, "too_close_to_tell": 7}, "mean_difference": -0.036, "mean_absolute_difference_as_percent_of_the_mean_size": 1.5, "mean_absolute_difference_in_changes_between_members_as_percent_of_their_mean_size": null}, "r²SCAN-D4 against ωB97M-V": {"on_each_member's_sign": {"agree": 5, "disagree": 0}, "on_each_pair's_order": {"agree": 3, "disagree": 0, "too_close_to_tell": 7}, "mean_difference": -0.196, "mean_absolute_difference_as_percent_of_the_mean_size": 7.9, "mean_absolute_difference_in_changes_between_members_as_percent_of_their_mean_size": null}, "B2GP-PLYP-D3(BJ) against ωB97M-V": {"on_each_member's_sign": {"agree": 5, "disagree": 0}, "on_each_pair's_order": {"agree": 3, "disagree": 0, "too_close_to_tell": 7}, "mean_difference": -0.028, "mean_absolute_difference_as_percent_of_the_mean_size": 1.1, "mean_absolute_difference_in_changes_between_members_as_percent_of_their_mean_size": null}, "CCSD(T) against ωB97M-V": {"on_each_member's_sign": {"agree": 5, "disagree": 0}, "on_each_pair's_order": {"agree": 2, "disagree": 0, "too_close_to_tell": 8}, "mean_difference": 0.014, "mean_absolute_difference_as_percent_of_the_mean_size": 0.6, "mean_absolute_difference_in_changes_between_members_as_percent_of_their_mean_size": null}}}, {"quantity": "the threshold at 0 K of dissociative ionisation, in eV", "methods_and_checks": ["A threshold is the least energy that an electron has to bring for the parts at rest, with no barrier or resonance calculated, and a negative one means that the step gives out energy. Single points in PySCF, in a triple-zeta basis with diffuse functions (quadruple zeta for CCSD(T)), on ωB97X-D3(BJ) structures, with a shared spin–orbit shift and, unless the value is vertical, zero-point energy. A member may never have been made. Each ion has the lowest form that any start reached. Other isomers weren't searched for, and may lie lower. The check that follows covers only the members that are marked as within it. On 16 measured thresholds of dissociative ionisation (of halomethanes, three hydrides and three carbonyls), ωB97M-V is off by a mean of 0.25 eV (2.1%), which passes the limit of 3% that was set beforehand, as do its trends."], "members": [{"member": "e⁻ + SnH(NH2)3 → SnH(NH2)2⁺ + NH2 + 2 e⁻ (X = H)", "ωB97M-V": 9.77, "PBE0-D3(BJ)": 9.65, "r²SCAN-D4": 9.62, "B2GP-PLYP-D3(BJ)": 9.72, "CCSD(T)": 9.85}, {"member": "e⁻ + SnMe(NH2)3 → SnMe(NH2)2⁺ + NH2 + 2 e⁻ (X = Me)", "ωB97M-V": 9.46, "PBE0-D3(BJ)": 9.33, "r²SCAN-D4": 9.3, "B2GP-PLYP-D3(BJ)": 9.4, "CCSD(T)": 9.55}, {"member": "e⁻ + SnF(NH2)3 → SnF(NH2)2⁺ + NH2 + 2 e⁻ (X = F)", "ωB97M-V": 10.68, "PBE0-D3(BJ)": 10.55, "r²SCAN-D4": 10.51, "B2GP-PLYP-D3(BJ)": 10.64, "CCSD(T)": 10.74}, {"member": "e⁻ + SnCl(NH2)3 → SnCl(NH2)2⁺ + NH2 + 2 e⁻ (X = Cl)", "ωB97M-V": 10.37, "PBE0-D3(BJ)": 10.26, "r²SCAN-D4": 10.24, "B2GP-PLYP-D3(BJ)": 10.33, "CCSD(T)": 10.44}, {"member": "e⁻ + Sn(NH2)4 → Sn(NH2)3⁺ + NH2 + 2 e⁻ (X = NH2, amido)", "note": "Sn(NH2)3⁺ keeps 2 imaginary modes, of up to 77i cm⁻¹, which pushing the atoms that way didn't remove.", "ωB97M-V": 9.7, "PBE0-D3(BJ)": 9.58, "r²SCAN-D4": 9.57, "B2GP-PLYP-D3(BJ)": 9.67, "CCSD(T)": 9.8}], "agreement": {"margin": 0.05, "all methods": {"on_each_member's_sign": {"agree": 5, "disagree": 0}, "on_each_pair's_order": {"agree": 9, "disagree": 0, "too_close_to_tell": 1}}, "PBE0-D3(BJ) against ωB97M-V": {"on_each_member's_sign": {"agree": 5, "disagree": 0}, "on_each_pair's_order": {"agree": 10, "disagree": 0}, "mean_difference": -0.122, "mean_absolute_difference_as_percent_of_the_mean_size": 1.2, "mean_absolute_difference_in_changes_between_members_as_percent_of_their_mean_size": 1.6}, "r²SCAN-D4 against ωB97M-V": {"on_each_member's_sign": {"agree": 5, "disagree": 0}, "on_each_pair's_order": {"agree": 9, "disagree": 0, "too_close_to_tell": 1}, "mean_difference": -0.148, "mean_absolute_difference_as_percent_of_the_mean_size": 1.5, "mean_absolute_difference_in_changes_between_members_as_percent_of_their_mean_size": 3.5}, "B2GP-PLYP-D3(BJ) against ωB97M-V": {"on_each_member's_sign": {"agree": 5, "disagree": 0}, "on_each_pair's_order": {"agree": 9, "disagree": 0, "too_close_to_tell": 1}, "mean_difference": -0.044, "mean_absolute_difference_as_percent_of_the_mean_size": 0.4, "mean_absolute_difference_in_changes_between_members_as_percent_of_their_mean_size": 2.3}, "CCSD(T) against ωB97M-V": {"on_each_member's_sign": {"agree": 5, "disagree": 0}, "on_each_pair's_order": {"agree": 9, "disagree": 0, "too_close_to_tell": 1}, "mean_difference": 0.08, "mean_absolute_difference_as_percent_of_the_mean_size": 0.8, "mean_absolute_difference_in_changes_between_members_as_percent_of_their_mean_size": 3.2}}}, {"quantity": "the threshold at 0 K of dissociative attachment, with the electron on what remains, in eV", "methods_and_checks": ["A threshold is the least energy that an electron has to bring for the parts at rest, with no barrier or resonance calculated, and a negative one means that the step gives out energy. Single points in PySCF, in a triple-zeta basis with diffuse functions (quadruple zeta for CCSD(T)), on ωB97X-D3(BJ) structures, with a shared spin–orbit shift and, unless the value is vertical, zero-point energy. A member may never have been made. Each ion has the lowest form that any start reached. Other isomers weren't searched for, and may lie lower. Thresholds of attachment aren't checked against measurements."], "members": [{"member": "e⁻ + SnH(NH2)3 → SnH(NH2)2⁻ + NH2 (X = H)", "ωB97M-V": 1.29, "PBE0-D3(BJ)": 1.25, "r²SCAN-D4": 1.12, "B2GP-PLYP-D3(BJ)": 1.27, "CCSD(T)": 1.3}, {"member": "e⁻ + SnMe(NH2)3 → SnMe(NH2)2⁻ + NH2 (X = Me)", "ωB97M-V": 1.37, "PBE0-D3(BJ)": 1.34, "r²SCAN-D4": 1.19, "B2GP-PLYP-D3(BJ)": 1.32, "CCSD(T)": 1.36}, {"member": "e⁻ + SnF(NH2)3 → SnF(NH2)2⁻ + NH2 (X = F)", "ωB97M-V": 0.54, "PBE0-D3(BJ)": 0.52, "r²SCAN-D4": 0.39, "B2GP-PLYP-D3(BJ)": 0.48, "CCSD(T)": 0.56}, {"member": "e⁻ + SnCl(NH2)3 → SnCl(NH2)2⁻ + NH2 (X = Cl)", "ωB97M-V": 0.32, "PBE0-D3(BJ)": 0.31, "r²SCAN-D4": 0.18, "B2GP-PLYP-D3(BJ)": 0.27, "CCSD(T)": 0.34}, {"member": "e⁻ + Sn(NH2)4 → Sn(NH2)3⁻ + NH2 (X = NH2, amido)", "ωB97M-V": 1.14, "PBE0-D3(BJ)": 1.1, "r²SCAN-D4": 0.94, "B2GP-PLYP-D3(BJ)": 1.09, "CCSD(T)": 1.13}], "agreement": {"margin": 0.05, "all methods": {"on_each_member's_sign": {"agree": 5, "disagree": 0}, "on_each_pair's_order": {"agree": 9, "disagree": 0, "too_close_to_tell": 1}}, "PBE0-D3(BJ) against ωB97M-V": {"on_each_member's_sign": {"agree": 5, "disagree": 0}, "on_each_pair's_order": {"agree": 10, "disagree": 0}, "mean_difference": -0.028, "mean_absolute_difference_as_percent_of_the_mean_size": 3.0, "mean_absolute_difference_in_changes_between_members_as_percent_of_their_mean_size": 2.8}, "r²SCAN-D4 against ωB97M-V": {"on_each_member's_sign": {"agree": 5, "disagree": 0}, "on_each_pair's_order": {"agree": 10, "disagree": 0}, "mean_difference": -0.168, "mean_absolute_difference_as_percent_of_the_mean_size": 18.0, "mean_absolute_difference_in_changes_between_members_as_percent_of_their_mean_size": 5.3}, "B2GP-PLYP-D3(BJ) against ωB97M-V": {"on_each_member's_sign": {"agree": 5, "disagree": 0}, "on_each_pair's_order": {"agree": 9, "disagree": 0, "too_close_to_tell": 1}, "mean_difference": -0.046, "mean_absolute_difference_as_percent_of_the_mean_size": 4.9, "mean_absolute_difference_in_changes_between_members_as_percent_of_their_mean_size": 2.8}, "CCSD(T) against ωB97M-V": {"on_each_member's_sign": {"agree": 5, "disagree": 0}, "on_each_pair's_order": {"agree": 10, "disagree": 0}, "mean_difference": 0.006, "mean_absolute_difference_as_percent_of_the_mean_size": 1.5, "mean_absolute_difference_in_changes_between_members_as_percent_of_their_mean_size": 3.2}}}]}